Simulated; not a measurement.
{"formula": "RbCeAlS4", "space_group": "P2_1/m", "property": "electric field gradients and quadrupole couplings", "method": {"name": "r²SCAN+rVV10", "program": "dft", "known_error": "In our tests on 74 crystals, 83 quadrupole couplings of various elements lay typically 10% from the measured ones, and within 25% four times in five, though small ones can be far off."}, "notes": ["The gradients are for atoms at rest. Vzz is the tensor's principal value of largest size. A coupling is the size of eQVzz/h, for the isotope's tabulated quadrupole moment Q (Stone, IAEA, INDC(NDS)-0833, 2021). A site's number counts its element's sites in the structure's order.", "Spin–orbit coupling is left out, which can move the gradients at and beside Ce. In our tests it moved some heavy elements' by next to nothing, and Bi's in Bi₂Se₃ by over half.", "The remaining notes are on the crystal's structure and ground state.", "r²SCAN leaves the 4f electron of trivalent Ce at the Fermi level, which can make an insulator a metal. A partly filled 4f shell has several states in r²SCAN, and a calculation can end in one that is up to 0.1 eV per atom above the lowest."], "caution": "The crystal's structure or ground state is in some doubt; see the notes after the results.", "structure": {"cell": {"a": 6.51, "b": 6.545, "c": 8.964, "beta": 108.82}, "sites": [["Rb", "2e", 0.24, 0.25, 0.4423], ["Ce", "2e", 0.2668, 0.25, 0.9461], ["Al", "2e", 0.7236, 0.25, 0.8289], ["S", "2e", 0.9239, 0.25, 0.6719], ["S", "2e", 0.9433, 0.25, 0.0777], ["S", "4f", 0.4866, 0.5077, 0.797]], "relaxed_in": "r²SCAN+rVV10", "starting_structure": "a calculated one from the Alexandria database"}, "values": {"sites": {"Rb": {"Vzz_1e21_V_per_m2": 2.6, "asymmetry": 0.73, "isotope": "87Rb", "quadrupole_coupling_size_MHz": 8.4, "highest_NQR_line_MHz": 4.56}, "Ce": {"Vzz_1e21_V_per_m2": null}, "Al": {"Vzz_1e21_V_per_m2": -1.27, "asymmetry": 0.69, "Vzz_axis": "at 19° to its shortest bond (to S)", "isotope": "27Al", "quadrupole_coupling_size_MHz": 4.49, "highest_NQR_line_MHz": 1.25}, "S1": {"Vzz_1e21_V_per_m2": 4.03, "asymmetry": 0.37, "isotope": "33S", "quadrupole_coupling_size_MHz": 6.76, "highest_NQR_line_MHz": 3.46}, "S2": {"Vzz_1e21_V_per_m2": -2.57, "asymmetry": 0.17, "isotope": "33S", "quadrupole_coupling_size_MHz": 4.31, "highest_NQR_line_MHz": 2.17}, "S3": {"Vzz_1e21_V_per_m2": 2.02, "asymmetry": 0.68, "isotope": "33S", "quadrupole_coupling_size_MHz": 3.4, "highest_NQR_line_MHz": 1.82}}}, "ground_state": {"method": "r²SCAN+rVV10", "program": "dft", "energy_above_hull_meV_per_atom": 71, "magnetic_order": "none"}, "notes_on_the_results": {"notes": ["In 10²¹ V/m², Vzz comes out as +15.0 (asymmetry 0.69) at Ce. That isn't given as a value, since the f shell may be partly filled, and this calculation can't be relied on for which of its orbitals are filled.", "By Löwdin's projections, Al's p orbital along the axis of Vzz holds 0.60 electrons, and the two across it 0.57 each on average. These counts move charge from anions to cations, so they compare only between sites with like neighbours, and to about 0.03 electron. In our tests an imbalance of under 0.2 electron followed the gradient poorly.", "The remaining notes are on the crystal's structure and ground state.", "At its size, the gap in r²SCAN+rVV10 is typically 20 to 40% too narrow, by our tests, and can be under half the real one.", "Its Ce comes out tetravalent, with no moment, which is doubtful in a compound without N, O, F or Cl: in our tests Ce was trivalent in all 30 such compounds that had a gap and a measured structure, though most of their formulas ask for that. So the real crystal, if it exists, may have moments on Ce, and then a narrower gap or none, whatever the method's usual error."]}, "run_times": {"this_property": ["r²SCAN+rVV10 single point with electric field gradients (14 atoms, 120 k-points): 23 s on 16 vCPUs (Intel Xeon).", "r²SCAN+rVV10 single point (14 atoms, 120 k-points): 30 s on 16 vCPUs (Intel Xeon).", "Together these used 14 vCPU-minutes."]}}